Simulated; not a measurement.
{"formula": "C8H2Mn2O6", "space_group": "R-3", "property": "magnetocrystalline anisotropy and orbital moments", "method": {"name": "r²SCAN with spin–orbit coupling, in the projected form, by second variation, without the spins' canting", "program": "dft", "known_error": "On insulators with first-row d³ or high-spin d⁵ ions in our tests, it missed the measured anisotropy by up to 0.35 meV per magnetic atom. On eight of those in the DFT code, second variation missed by up to 0.13 meV, which was half of that crystal's measured value, and gave the wrong sign for one with a tiny anisotropy. r²SCAN has no unique form for spins that can tilt. On 60 random magnets with small cells, in the DFT code but with older PAW data and coarser k-meshes, the spin–orbit part in its multicollinear form, which we trust less, differed from the projected form's by a median of 21%, and had the other sign for 6."}, "notes": ["The anisotropy is for 0 K, and includes the dipolar energy.", "The remaining notes are on the crystal's structure and ground state.", "Without a U, the gap in r²SCAN+rVV10 of a compound with moments on an open d shell can be several times too narrow.", "r²SCAN+rVV10 can choose the wrong magnetic order, or give one to a crystal that really has none."], "caution": "Some of these results are doubtful; see the notes after them.", "structure": {"cell": {"a": 26.201, "c": 7.004}, "sites": [["Mn", "18f", 0.0276, 0.3822, 0.3642], ["H", "18f", 0.0287, 0.5254, 0.6638], ["C", "18f", 0.0067, 0.4605, 0.8815], ["C", "18f", 0.0099, 0.5548, 0.9243], ["C", "18f", 0.016, 0.4222, 0.748], ["C", "18f", 0.016, 0.5144, 0.8118], ["O", "18f", 0.0082, 0.3728, 0.8105], ["O", "18f", 0.0203, 0.6057, 0.8445], ["O", "18f", 0.0312, 0.4383, 0.5779]], "relaxed_in": "r²SCAN+rVV10", "starting_structure": "a measured one from the Crystallography Open Database"}, "values": {"anisotropy_constant_MJ_per_m3": -0.03, "anisotropy_energy_meV_per_magnetic_atom": -0.043, "easy_plane_at_right_angles_to": "c", "direction_is_clear_of_the_known_error": false}, "ground_state": {"method": "r²SCAN+rVV10", "program": "dft", "energy_above_hull_meV_per_atom": 270, "magnetic_order": "antiferromagnetic"}, "notes_on_the_results": {"notes": ["In the calculated order, spins are opposed in all of the Mn–Mn pairs at 3.03 Å. The real crystal's pattern can be another.", "Spin–orbit coupling is added to the collinear state by second variation. In r²SCAN the spin moments within atomic spheres are Mn ±4.05 μB. Without spin–orbit coupling, and on a rough k-mesh, the gap is about 1.7 eV.", "The spins come out lying in the plane at right angles to c. Along c they cost 0.043 meV per magnetic atom more, so K = −0.0298 MJ/m³. K is less than semilocal functionals usually miss by in an insulator, so which direction is easier isn't settled.", "In meV per magnetic atom, the energy along a less that along c is made of −0.0099 from spin–orbit coupling in second variation and −0.0331 from the dipolar fields between the atoms (without a sample's shape). Half the change in each element's spin–orbit energy is Mn −0.0058, H +0.0000, C −0.0002, O −0.0036. That splits what two elements cause together equally between them, and would add up to the first part if second order were exact.", "Orbital moments projected on orthogonalised (Löwdin) atomic orbitals are all under 0.002 μB.", "The dipolar part is summed over the spin density of the run without spin–orbit coupling. It leaves out each atom's field on itself, taking an atom to be all the points that lie nearest to it. With touching spheres as the atoms, it would be −0.0390 meV per magnetic atom, in place of −0.0331.", "In its projected form, r²SCAN sees the spin density only along the direction that is being tested, so a tilt of the spins away from that direction has no exchange field. Symmetry lets the spins cant when they lie along some of these directions. The projected form leaves out the energy of that canting, which can exceed the whole anisotropy, and reverse its sign. Second variation in the multicollinear form, which includes canting but can also give an ion a false anisotropy, above all one of spin ½, would make the whole energy along a less that along c −0.042 meV per magnetic atom, in place of −0.043.", "The finest k-mesh has 32 points, with a smearing of 0.05 eV. The directions are compared by their free energies at that smearing. The PAW data and the cutoff, of 594 eV, are the defaults of the DFT code."]}, "run_times": {"this_property": ["r²SCAN single point (108 atoms, 4 k-points, spin-polarised): 58 s on 60 vCPUs (Intel Xeon).", "NumPy and SciPy, dipolar sum over the spin density: 54 s on 60 vCPUs (Intel Xeon).", "r²SCAN single point with force-theorem magnetic anisotropy, continued from the converged state, 3 runs (108 atoms, 4 k-points, spin-polarised): from 55 s to 4.9 min (32-point k-mesh for the non-self-consistent bands) on 60 vCPUs (Intel Xeon), summing to 9.0 min.", "Together these used 11 vCPU-hours."]}}